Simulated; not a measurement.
{"formula": "C14H10BrMnN2O3S", "space_group": "P-1", "property": "Bader charges", "method": {"name": "r²SCAN+rVV10, with Bader's analysis of the density", "program": "our DFT code", "known_error": "In our tests on over 100 crystals, our DFT code's and VASP's mean charges of an element differed by 0.01 e in the median, and by about 0.3 e at most, in perchlorates, where our DFT code's match a calculation with all the electrons."}, "notes": ["Sites are numbered by element in the order of the structure's list, and are given only where an element's atoms differ by 0.05 e or more.", "A Bader charge is not an oxidation state: in a salt it's usually smaller, and in an alloy it also counts how the atoms share the space.", "Our own script averages the atoms' charges, and gives any maximum of the density on a bond between two like atoms of a non-metal or metalloid to those atoms.", "The remaining notes are on the crystal's structure and ground state.", "In a crystal of molecules, the gap in r²SCAN+rVV10 was typically 35 to 45% narrower than by G₀W₀ in our tests."], "structure": {"cell": {"a": 6.617, "b": 8.262, "c": 13.561, "alpha": 91.02, "beta": 97.67, "gamma": 94.37}, "sites": [["N", "2i", 0.0027, 0.3185, 0.2382], ["N", "2i", 0.3111, 0.6343, 0.6719], ["H", "2i", 0.0032, 0.8376, 0.0196], ["H", "2i", 0.0576, 0.3068, 0.8476], ["H", "2i", 0.1835, 0.8974, 0.128], ["H", "2i", 0.2216, 0.1668, 0.2047], ["H", "2i", 0.2405, 0.9453, 0.0064], ["H", "2i", 0.3057, 0.2696, 0.7804], ["H", "2i", 0.2925, 0.5245, 0.4143], ["H", "2i", 0.374, 0.3508, 0.0919], ["H", "2i", 0.4018, 0.7556, 0.3105], ["H", "2i", 0.4857, 0.2781, 0.4212], ["Mn", "2i", 0.1321, 0.8255, 0.665], ["C", "2i", 0.0076, 0.5776, 0.1612], ["C", "2i", 0.0323, 0.0152, 0.3292], ["C", "2i", 0.0109, 0.2671, 0.4436], ["C", "2i", 0.0746, 0.5363, 0.7782], ["C", "2i", 0.1595, 0.2829, 0.1902], ["C", "2i", 0.1644, 0.8565, 0.0503], ["C", "2i", 0.1719, 0.5411, 0.1124], ["C", "2i", 0.2515, 0.5097, 0.7277], ["C", "2i", 0.2457, 0.3873, 0.1267], ["C", "2i", 0.2728, 0.959, 0.592], ["C", "2i", 0.3533, 0.3687, 0.7355], ["C", "2i", 0.4211, 0.5185, 0.373], ["C", "2i", 0.4717, 0.6196, 0.6228], ["C", "2i", 0.4814, 0.646, 0.3157], ["O", "2i", 0.0933, 0.3306, 0.5161], ["O", "2i", 0.1338, 0.9079, 0.3265], ["O", "2i", 0.3509, 0.0553, 0.5463], ["S", "2i", 0.2919, 0.6746, 0.0372], ["Br", "2i", 0.3671, 0.9492, 0.8164]], "relaxed_in": "r²SCAN+rVV10", "starting_structure": "a measured one from the Crystallography Open Database"}, "values": {"mean_charges_e": {"N": -1.31, "H": 0.09, "Mn": 1.21, "C": 0.33, "O": -1.21, "S": 0.17, "Br": -0.6}, "charges_of_unlike_sites_e": {"H1": 0.05, "H2": 0.08, "H3": 0.07, "H4": 0.1, "H5": 0.1, "H6": 0.1, "H7": 0.09, "H8": 0.1, "H9": 0.12, "H10": 0.1, "C1": 0.02, "C2": 0.94, "C3": 0.94, "C4": 0.53, "C5": 0.52, "C6": -0.15, "C7": -0.19, "C8": 0.51, "C9": 0.0, "C10": 0.95, "C11": 0.0, "C12": -0.01, "C13": 0.52, "C14": 0.0}, "mean_basin_volumes_Å3": {"N": 11.7, "H": 6.3, "Mn": 8.3, "C": 10.1, "O": 19.5, "S": 26.8, "Br": 39.5}}, "ground_state": {"method": "r²SCAN+rVV10", "program": "our DFT code", "energy_above_hull_meV_per_atom": 267, "magnetic_order": "none"}, "run_times": {"this_property": ["Our DFT code, r²SCAN+rVV10 single point with Bader charges (64 atoms, 60 k-points): 79 s on 16 vCPUs (Intel Xeon)."]}}